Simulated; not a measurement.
{"formula": "MgMnF4", "space_group": "Cmmm", "property": "orbital make-up of the electronic states", "method": {"name": "r²SCAN+U (U = 1.7 eV on Mn), with Löwdin's projections of the states", "program": "our DFT code", "known_error": "In our tests on eleven compounds of Cr to Ni, VASP's U, which acts on other orbitals than our DFT code's, gave the d states 1 to 9 points more of the valence edge, in one made the lowest empty state another band's, and moved the d states' centre up by up to 0.4 eV and the anion's p down by up to 0.6 in the five where those were compared, while another choice of orbitals often changes a share by 10 to 60% of itself."}, "notes": ["Our DFT code projects the states on free atoms' orbitals, made orthogonal by Löwdin's method, and our own script averages over energy, so counts and shares are approximate.", "A shell's centre is the mean energy of the middle 80% of its filled states, over all its element's atoms, and its marks are the means around their 10% and 90% points. Its count includes its share of the bonds, so a formally empty shell has one too.", "What a shell has below the lowest energy that is counted, as in the 2s bands of N, O and F, is left out, so its count can be short.", "Energies are from the valence-band top, and states are counted down to −12 eV. A shell may have gaps between its marks, so its centre is a mean and needn't be a level. Weight in a distant band can pull a mark far out, and the centre too.", "The U lowers the filled states of the shell that it acts on and raises the empty ones, so these figures depend on its size.", "The shares of the highest filled and the lowest empty state are means over any states that are degenerate with them. Those within 0.3 eV can differ, since a flatter band nearby can outweigh that state.", "The remaining notes are on the crystal's structure and ground state.", "In our tests on five chlorides and bromides, the gap in r²SCAN with a U was up to 1.5 eV too narrow. We have tested no fluoride, whose gap may be several eV too narrow.", "r²SCAN+U can choose the wrong magnetic order, or give one to a crystal that really has none."], "caution": "Some of these results are doubtful; see the notes after them.", "values": {"filled_shells": {"Mn 3d": {"electrons_per_atom": 5.1, "centre_eV": -1.75, "lower_mark_eV": -5.2, "upper_mark_eV": -0.2}, "F 2p": {"electrons_per_atom": 5.8, "centre_eV": -4.53, "lower_mark_eV": -5.9, "upper_mark_eV": -3.2}}, "shares_within_0.3_eV_of_the_valence_band_top_percent": {"Mn 3d": 70, "F 2p": 28, "the rest": 2}, "shares_within_0.3_eV_of_the_conduction_band_bottom_percent": {"F 2p": 2, "the rest": 98}, "shares_of_the_highest_filled_state_percent": {"Mn 3d": 68, "F 2p": 31, "the rest": 1}, "shares_of_the_lowest_empty_state_percent": {"F 2p": 1, "the rest": 99}, "other_spins_edge_below_the_valence_band_top_eV": 2.95, "other_spins_edge_above_the_conduction_band_bottom_eV": 0.72, "top_and_bottom_have_opposite_spins": false}, "structure": {"cell": {"a": 6.771, "b": 6.739, "c": 3.164}, "sites": [["Mg", "2a", 0, 0, 0], ["Mn", "2c", 0.5, 0, 0.5], ["F", "4h", 0.1871, 0, 0.5], ["F", "4i", 0, 0.2924, 0]], "relaxed_in": "r²SCAN+U (U = 1.7 eV on Mn)", "starting_structure": "a calculated one from the Open Quantum Materials Database"}, "ground_state": {"method": "r²SCAN+U", "program": "our DFT code", "energy_above_hull_meV_per_atom": 13, "magnetic_order": "ferromagnetic", "kind_of_order_is_decided_in_this_method": false}, "notes_on_the_results": {"notes": ["The rest of the states lies in shells that aren't named, such as most elements' outer s, or in no orbital, as between the atoms. At the conduction-band bottom it is so large that the named shells are a poor description. Most metals' empty p shells aren't projected on, so their neighbours' counts and shares take in part of that weight.", "The remaining notes are on the crystal's structure and ground state.", "Another structure of this formula, one from Alexandria in space group P2_1/c, lies 7 meV per atom below the crystal.", "The magnetic order is undecided, since the lowest states are too close to rank with confidence.", "The gap depends on the order: in r²SCAN+U and on the same k-points, another state, with opposed spins and no net moment, has a gap that is 0.32 eV wider."]}, "run_times": {"this_property": ["Our DFT code, r²SCAN+U single point with density of states (6 atoms, 288 k-points, 2,592-point k-mesh for the density of states, spin-polarised): 12 s on 16 vCPUs (AMD EPYC)."]}}